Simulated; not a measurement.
{"formula": "AgSb2As", "space_group": "P4mm", "property": "optical response and colour of a metal", "method": {"name": "r²SCAN", "program": "dft", "known_error": "In our tests on 21 metals, its reflectance near 633 nm missed the measured one by 4 percentage points in the median, but by 19 to 28 in copper, TiN and AuAl₂, and in an earlier test by 38 in VN."}, "notes": ["The spectrum is that of independent particles, without local fields or spin–orbit coupling. The free electrons' damping isn't calculated, but taken as 0.1 eV. The transitions between bands are smeared by 0.1 eV, and their lifetimes, which would smooth peaks and dips, are left out.", "A reflectance is a flat surface's at normal incidence, and the colour is that of its mirror reflection in daylight. They and ε are means over polarisations. The film is free-standing and has that mean ε, and the sunlight is AM1.5G. The sphere is far smaller than the wavelength, and a value for a range is a mean over photon energy. The dip is the lowest clear local minimum from 390 to 750 nm, and its place is only rough.", "r²SCAN puts the filled d bands of Ag too high, so any transitions from them begin too low, in a true metal by some tenths of an eV.", "The lowest plasmon is taken as the first energy at which ε₁ rises through zero with an ε₂ under 2, or under 5 if that zero is sharp. The strongest peak of energy loss can lie far higher. Over 8 eV ε₁ often grazes zero, so the plasmon can be many eV wide, and another zero could have counted. Its energy hasn't been tested against measurement."], "values": {"unscreened_plasma_energy_of_free_electrons_eV": 6.37, "least_unscreened_plasma_energy_over_polarisations_eV": 5.39, "polarisation_of_plasmon_and_onset": "across c", "lowest_plasmon_eV": 15.49, "interband_onset_eV": null, "reflectance_percent": {"450 nm": 71, "550 nm": 84, "633 nm": 82, "650 nm": 82}, "permittivity_at_633_nm": {"ε1": -21, "ε2": 21}, "dip_in_reflectance": {"wavelength_nm": 450, "reflectance_percent": 71}, "interband_ε2": {"0.5 eV": 210, "0.75 eV": 125, "1 eV": 56, "1.25 eV": 33, "1.5 eV": 23, "2 eV": 20, "3 eV": 11, "5 eV": 3.6}, "plasmonic_quality_−ε1/ε2_at_633_nm": 1.0, "colour_CIELAB": {"L*": 93, "a*": -3, "b*": 7, "C*": 7}, "sunlight_absorbed_by_an_opaque_piece_percent": 19, "daylight_through_a_10_nm_film_percent": 19, "width_of_hyperbolic_range_eV": 0.0, "absorption_of_a_small_sphere_in_water_um2_per_um3": {"400 to 700 nm": 8.2, "700 to 1350 nm": 2.0}, "mean_interband_ε2_from_800_to_2500_nm": 79}, "structure": {"cell": {"a": 4.083, "c": 5.833}, "sites": [["Ag", "1a", 0, 0, 0], ["Sb", "1a", 0, 0, 0.4973], ["Sb", "1b", 0.5, 0.5, 0.9777], ["As", "1b", 0.5, 0.5, 0.5232]], "relaxed_in": "r²SCAN", "starting_structure": "a calculated one from the Alexandria database"}, "ground_state": {"method": "r²SCAN", "program": "dft", "energy_above_hull_meV_per_atom": 129, "magnetic_order": "none"}, "notes_on_the_results": {"notes": ["The free electrons' plasma energy is 6.37 eV (6.8 across c and 5.4 along c). The plasmon is given for light polarised across c, where the crystal conducts best. With the transitions between bands, the lowest plasmon lies at 15.49 eV, where that polarisation's ε₁ rises through zero and ε₂, with the free electrons' part, is 0.54.", "Up to 8 eV, the mean ε₂ of the transitions between bands has local peaks of 4.3 at 5.5 eV and 4.4 at 6.7 eV. For light polarised across c, the ε₂ of the transitions between bands is already over 1 at 0.3 eV, the lowest energy that is looked at, so no onset is given. A clear window, in which it stays under 1 just above the plasmon, is looked for only where the plasmon lies under 5 eV.", "At 633 nm, by axis, ε is −34 + 9.4i across c and 5.4 + 43i along c. Depending on the polarisation, it reflects 92% across c and 64% along c, a contrast of 28 points.", "Between 0.5 and 5 eV, a small sphere of it in water absorbs with its most prominent peak at 4.60 eV, where its cross-section for each volume is 190 μm² per μm³ and ε is −3.3 + 2.2i for the polarisation that absorbs most. The sphere's plasmon needs ε₁ near −3.5 and a small ε₂.", "From 1.50 eV to 2.03 eV, ε₁ is negative for one polarisation and positive for another, and that is the widest of several such stretches. But to count as hyperbolic it has to be larger in size than ε₂ in both, and no such range is 0.05 eV wide. Within that stretch it comes nearest at 1.68 eV, where ε is −48 + 17i across c and 15 + 29i along c."]}, "run_times": {"this_property": ["r²SCAN single point with independent-particle optics (4 atoms, 640 k-points, 28 empty bands): 9.6 min on 4 vCPUs (AMD EPYC)."]}}